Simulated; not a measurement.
{"material": "amorphous Ge₂₄Sb₁₉Se₄₄S₁₃", "nominal_atomic_percent": {"Ge": 24.0, "S": 13.0, "Sb": 19.0, "Se": 44.0}, "how_its_cells_were_made": "A learned potential (a NEP) cooled 6 melts of about 100 atoms (starting temperature 1200 K) at 0.7 K/ps, under 0.3 GPa, and another, PET-MAD, annealed them. VASP, in r²SCAN+rVV10 without spin, then relaxed each glass's atoms and volume at 0 K. The melts were cooled under a load, which was chosen to bring six trial glasses near their measured densities. So fast a quench leaves more disorder than a real glass has, and the composition may really crystallise or unmix.", "cell": "Number 2 of 6. One cell's values scatter about the glass's.", "atoms_in_the_cell": {"Ge": 25, "S": 13, "Sb": 20, "Se": 45}, "structure": {"method": "A learned potential's quench, last relaxed in r²SCAN+rVV10 by our DFT code.", "cubic_cell_side_angstrom": 14.466, "positions_angstrom": {"Ge": [[10.68, 11.06, 10.45], [11.18, 8.7, 7.83], [11.4, 4.18, 5.3], [12.84, 8.32, 4.46], [1.47, 2.33, 11.94], [0.93, 10.97, 3.98], [4.42, 7.28, 9.84], [2.85, 3.93, 4.89], [3.32, 3.0, 10.34], [8.43, 14.4, 2.68], [5.45, 5.96, 3.05], [12.84, 13.51, 12.14], [2.72, 9.73, 1.09], [10.68, 2.09, 2.56], [8.29, 1.05, 8.08], [2.66, 4.59, 8.5], [6.66, 4.45, 11.12], [8.87, 3.98, 8.38], [0.84, 7.95, 9.11], [0.62, 0.57, 9.14], [8.91, 11.2, 2.9], [6.69, 5.34, 14.35], [4.24, 12.92, 0.49], [4.65, 12.28, 3.01], [5.95, 12.95, 13.13]], "S": [[12.96, 7.93, 6.73], [12.05, 11.4, 12.24], [9.11, 12.6, 10.48], [7.47, 5.46, 2.03], [9.7, 3.23, 4.22], [2.79, 3.0, 6.92], [10.03, 14.4, 7.33], [3.12, 0.41, 0.14], [4.21, 10.02, 2.67], [8.82, 1.7, 1.38], [4.08, 6.22, 7.91], [7.67, 2.87, 6.9], [7.71, 12.75, 1.44]], "Sb": [[1.94, 14.17, 12.55], [8.97, 12.74, 5.86], [11.36, 5.15, 0.51], [4.46, 3.83, 0.08], [14.44, 4.23, 3.46], [7.93, 6.38, 5.72], [7.03, 11.84, 7.9], [14.25, 5.8, 12.79], [8.89, 8.93, 6.51], [2.78, 13.92, 6.41], [9.29, 7.29, 3.1], [9.24, 8.31, 0.04], [9.38, 13.18, 12.9], [5.17, 9.95, 11.93], [0.79, 10.15, 7.46], [3.25, 11.61, 8.1], [3.09, 5.78, 1.67], [11.39, 7.29, 10.04], [12.59, 12.63, 2.35], [5.17, 2.13, 2.26]], "Se": [[2.49, 8.26, 10.83], [7.14, 10.88, 13.38], [10.9, 11.04, 1.36], [9.29, 2.23, 9.92], [14.13, 13.1, 10.16], [12.48, 2.75, 1.24], [13.31, 2.83, 5.36], [11.84, 4.87, 12.43], [13.57, 8.58, 10.68], [4.93, 12.38, 11.04], [1.47, 5.86, 4.92], [2.92, 11.24, 13.75], [5.74, 7.51, 4.8], [0.79, 3.58, 13.83], [11.55, 11.05, 8.25], [10.85, 14.3, 3.61], [10.78, 5.09, 7.42], [9.74, 8.97, 11.1], [2.18, 13.01, 3.85], [0.49, 5.58, 8.84], [4.65, 5.69, 11.65], [5.08, 11.14, 6.29], [2.99, 0.65, 9.41], [1.97, 2.44, 3.28], [10.54, 9.39, 4.49], [6.07, 8.91, 9.56], [13.51, 6.59, 0.71], [7.1, 7.47, 13.34], [7.37, 0.35, 12.78], [11.92, 5.98, 3.82], [14.19, 2.48, 10.23], [0.46, 10.01, 1.86], [0.25, 14.46, 6.87], [7.29, 0.0, 4.74], [7.7, 9.17, 2.02], [8.08, 3.92, 12.98], [1.87, 9.26, 5.3], [11.13, 0.62, 12.39], [7.8, 5.78, 9.47], [6.28, 14.31, 8.3], [5.65, 2.44, 10.37], [14.25, 13.91, 13.97], [5.33, 3.79, 4.23], [13.23, 11.61, 4.74], [3.07, 7.68, 14.37]]}}, "density": {"method": "The volume that VASP's r²SCAN+rVV10 gave after the learned potential's quench.", "known_error": "It was about 4% under the measured density in 32 chalcogenide glasses and films.", "g_per_cm3": 4.51}, "thermal_conductivity": {"method": "Calculated by the harmonic theory of Allen and Feldman, in r²SCAN+rVV10 without spin, by our plane-wave PAW DFT code. That relaxed the cell's atoms again at its volume, to 0.003 eV/Å, and found its force constants by perturbation theory, at 300 eV and Γ. They were interpolated to 4×4×4 wavevectors, with the long-ranged forces of the Born charges. A mode's diffusivity sums its couplings to the others by the heat flux, and we gave that sum's delta function a Gaussian's standard deviation of 0.41 meV, which is four spacings of the lower half of the modes. The modes have Bose–Einstein statistics, and the structure is frozen at every temperature. Anharmonicity, the long free paths of sound waves, any electrons' heat and a film's interfaces are left out.", "known_error": "It usually reads low, and it failed its check on changes. For about 35 chalcogenide glasses and films at room temperature, it gave a median of about 0.75 of the measured value, and 0.6 to 1.15 for eight in ten. Most bulk selenides read about 0.7, as did Ge₂Sb₂Te₅, the best-measured film, while one laboratory's films and two Te-rich glasses mostly read high. It followed the changes among bulk Ge–Ga–Se glasses, but among like tellurides it did worse than assuming none. Other temperatures are unchecked, and many such glasses soften or crystallise below 600 K.", "at_300_k_w_per_m_k": 0.148, "along_x_y_and_z_at_300_k_w_per_m_k": [0.153, 0.14, 0.15], "by_temperature_w_per_m_k": {"100 K": 0.134, "150 K": 0.142, "200 K": 0.145, "250 K": 0.147, "300 K": 0.148, "400 K": 0.149, "500 K": 0.149, "600 K": 0.149}}, "dielectric_response": {"method": "Perturbation theory in r²SCAN+rVV10 by our DFT code, on one shifted k-point, with the ions' part from the harmonic modes at Γ. One soft mode can dominate that part in a cell.", "known_error": "These weren't checked against measurements, and defect levels in a quenched cell's gap can inflate them. In 99 chalcogenide cells the electronic constant was a median 6% above that of a method in VASP, and the static one 9%. In this cell, the program warned that the k-points may be too few for this response.", "electronic_dielectric_constant": 9.4, "static_dielectric_constant": 17.1, "mean_born_charges_e": {"Ge": 2.35, "S": -1.87, "Sb": 1.79, "Se": -1.56}}, "run_times": ["r²SCAN+rVV10 relaxation, perturbation theory with a field and Allen–Feldman sums in our DFT code (103 atoms): 812 s on 16 vCPUs (AMD EPYC)."]}